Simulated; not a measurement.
{"material": "amorphous SiO₂/largely crystalline HfO₂ with an oxide layer of 75% Sn and 25% Ga", "family": "dipole layers between amorphous silica and largely crystalline hafnia", "design": {"dopant": "Sn", "codopant": "Ga", "share": 25}, "added_cations_1e14_per_cm2": {"Ga": 1.81, "Sn": 5.44}, "method": "Learned potentials made this structure. NEP89 quenched the two films, and PET-MAD relaxed them, and then, with every mass set to 25 u, melted the middle of the stack at 5000 K, held it at 3200 K for 4.5 ps, cooled it to 1400 K in 9 ps and then to 100 K, and relaxed it. r²SCAN at 500 eV (PAW, Γ point, dipole correction) then relaxed it for up to 12 steps, towards 0.12 eV/Å. Atoms tagged 0 stayed where the potentials put them, and those tagged 2 moved as one body. The undoped stacks' and crystalline oxides' values were calculated beforehand in the DFT code, with the same PAW files. A threshold shift is the vacuum step of a blank, which is the same stack with a layer of HfO₂, less this stack's.", "check_against_measurements": "This method missed its check: for six elements, differences between mean shifts were 0.32 V off, where 0.25 was allowed and predicting no change gives 0.44. That supports a large change's direction, and not its size. The other quantities are unchecked. No measured shift was compared for Ga. No measured shift was compared for Sn.", "limits": "There is no silicon channel, gate metal or fixed charge, and the layer was put at the interface by hand. The potentials have no explicit long-range electrostatics. PET-MAD's energies favour large dipoles more than r²SCAN's do, so it probably exaggerates differences between layers. The slab's free faces can set its gap. The melt's height is fixed by an assumed volume for each oxide, which the added thickness mostly repeats.", "note": "This is one small glass. Its step scatters from glass to glass by 0.6 to 1.2 V, depending on the layer, so only the mean of many is a prediction. A state's shares are as the DFT code divides it among the atoms, and another division would give other shares.", "zero_of_the_shifts": "The blank only adds HfO₂ to HfO₂, which should shift nothing, yet its vacuum step lies 0.26 ± 0.05 V from that of the stack with no layer, for an unknown cause. So the zero of these shifts is unsure by about that much, and those from the blank were mostly more negative than the measured ones.", "threshold_shift_of_all_cells_V": {"mean": 0.114, "standard_error": 0.069, "cells": 120, "mean_from_the_stack_with_no_layer": 0.375}, "r2SCAN": {"vacuum_step_hafnia_less_silica_eV": -1.635, "slab_gap_eV": 3.085, "highest_filled_state_shares": {"O": 0.95, "Si": 0.0, "Hf": 0.04, "Sn": 0.01, "Ga": 0.0}, "lowest_empty_state_shares": {"O": 0.58, "Si": 0.03, "Hf": 0.05, "Sn": 0.33, "Ga": 0.01}, "threshold_shift_V": -0.205, "largest_force_left_eV_per_angstrom": 0.096, "dopants": {"Ga": {"effective_coordination_number": 3.86, "oxygen_bond_angstrom": 1.844, "share_of_its_oxygens_on_Si": 0.5, "share_of_its_oxygens_on_Hf": 0.5}, "Sn": {"effective_coordination_number": 5.48, "oxygen_bond_angstrom": 2.07, "share_of_its_oxygens_on_Si": 0.26, "share_of_its_oxygens_on_Hf": 0.7}}, "Si_O_Si_bridges": 41, "oxygens_on_one_Si": 14, "O_O_bonds": 0}, "structure_from_the_learned_potentials": {"cell_angstrom": [10.5, 10.5, 29.0], "elements": "O Si O Si O O Si Si O Si O Si O O O O Si O O O O Si Si O O O Si O O O O O Si O O O O Si O O O O Si O O Si Si Si O O O Si O O Si O O O O O O Si Si O O O O O Si Si Si Si O Hf O O Hf O O O Hf Hf O O O Hf O Hf O Hf O O Hf O O O O Hf O O O O O Hf Hf O O Hf Hf O O Hf Hf O Hf O O Hf O O O O O O O O Hf O Hf O Hf O O O O O O Hf O O O Hf Hf Hf Sn O O Ga O O O O Sn Sn O Ga O O Sn O O Sn O O O O Sn", "tags": "00111000011111000101011110011001010101110110101111110011011000000000001111222222211212111121222212111111212122222222212111122221112212121111211111111111111111111111111", "positions_angstrom": [[10.264, 2.8, 5.352], [2.263, 7.018, 6.896], [3.23, 2.978, 14.882], [7.251, 1.06, 12.051], [3.652, 7.122, 11.02], [3.798, 2.827, 8.141], [10.419, 5.594, 7.391], [8.931, 3.667, 5.86], [3.517, 6.931, 5.893], [4.447, 4.164, 14.717], [4.209, 1.06, 9.935], [3.987, 2.662, 9.735], [7.216, 5.005, 12.272], [5.05, 9.182, 10.438], [2.628, 7.058, 8.476], [5.298, 7.05, 7.717], [6.586, 6.3, 8.309], [8.879, 1.304, 12.061], [7.691, 7.498, 8.374], [8.656, 6.75, 10.676], [1.378, 5.684, 6.713], [0.76, 10.398, 14.468], [4.777, 8.141, 11.627], [9.104, 2.229, 9.693], [0.449, 0.461, 10.715], [4.754, 1.205, 6.2], [3.985, 2.627, 6.536], [6.753, 0.694, 10.538], [1.845, 9.501, 13.687], [5.816, 10.239, 8.17], [1.142, 0.468, 5.982], [4.48, 4.562, 13.155], [9.658, 3.0, 8.422], [4.303, 8.87, 12.996], [2.437, 2.69, 5.988], [3.784, 10.481, 15.206], [10.167, 6.987, 8.168], [7.171, 6.282, 11.201], [5.245, 3.468, 10.299], [6.608, 2.409, 12.672], [7.506, 3.908, 5.074], [1.397, 8.341, 10.447], [5.482, 0.064, 9.754], [3.308, 9.922, 7.292], [0.284, 3.134, 11.308], [5.055, 7.336, 6.129], [0.512, 9.58, 9.852], [9.04, 7.538, 9.258], [6.428, 5.787, 9.837], [7.719, 2.53, 20.111], [9.488, 9.014, 9.705], [1.59, 4.136, 11.26], [1.452, 8.335, 6.388], [1.031, 9.946, 8.388], [2.314, 7.02, 10.093], [2.689, 3.194, 10.542], [5.306, 8.948, 5.906], [1.581, 5.594, 10.488], [6.009, 3.83, 15.081], [5.923, 6.235, 5.264], [10.247, 4.506, 8.574], [1.723, 9.815, 6.967], [6.281, 4.722, 5.835], [6.855, 5.044, 7.325], [4.933, 3.802, 5.907], [8.547, 2.899, 7.243], [9.44, 5.187, 6.17], [0.447, 2.175, 7.837], [0.943, 2.064, 6.267], [4.836, 10.209, 6.864], [3.342, 9.197, 14.265], [9.984, 1.756, 10.982], [8.307, 4.242, 16.459], [0.788, 9.121, 17.976], [0.692, 6.361, 23.863], [0.687, 8.803, 23.924], [9.442, 2.415, 23.501], [2.438, 6.41, 21.904], [4.188, 6.36, 23.861], [2.439, 1.162, 21.92], [2.438, 7.656, 23.493], [4.291, 3.882, 18.543], [2.54, 10.221, 18.316], [9.438, 9.135, 22.111], [7.687, 7.777, 20.02], [5.941, 2.415, 23.502], [4.19, 0.027, 20.285], [5.991, 1.344, 19.791], [0.654, 7.741, 19.513], [2.461, 6.577, 19.796], [5.936, 6.414, 21.903], [5.941, 5.147, 18.363], [0.691, 4.997, 22.386], [2.439, 3.88, 22.104], [7.69, 8.803, 23.926], [0.689, 3.559, 23.92], [9.764, 5.044, 18.287], [9.439, 7.658, 23.494], [7.71, 10.492, 20.142], [4.138, 7.751, 20.201], [7.768, 5.231, 20.17], [5.796, 7.887, 18.238], [5.844, 10.407, 18.338], [9.384, 6.612, 19.751], [4.189, 10.249, 22.402], [9.018, 2.283, 18.093], [9.442, 6.41, 21.907], [2.46, 6.516, 16.315], [7.69, 10.251, 22.404], [5.941, 3.885, 22.107], [7.69, 1.117, 23.879], [2.44, 2.412, 23.502], [0.689, 10.249, 22.403], [9.443, 3.881, 22.102], [7.692, 4.997, 22.383], [0.692, 1.116, 23.879], [4.187, 8.801, 23.922], [7.559, 9.073, 18.294], [4.19, 1.115, 23.877], [3.229, 7.853, 15.155], [4.128, 5.226, 20.178], [9.517, 10.021, 18.254], [5.974, 2.699, 18.228], [5.94, 9.139, 22.114], [7.693, 3.56, 23.917], [5.94, 1.166, 21.92], [5.938, 7.657, 23.493], [3.12, 2.226, 17.8], [7.923, 10.06, 14.734], [1.117, 1.474, 14.156], [4.189, 4.996, 22.385], [2.438, 9.135, 22.111], [0.898, 5.354, 15.549], [9.44, 1.162, 21.921], [0.708, 0.078, 20.231], [7.687, 6.362, 23.857], [8.025, 1.33, 15.454], [2.492, 1.268, 19.745], [0.743, 5.309, 20.32], [2.361, 5.058, 18.235], [4.188, 3.558, 23.918], [7.632, 3.873, 18.57], [9.586, 6.172, 16.398], [5.952, 6.605, 19.793], [2.598, 1.38, 16.066], [2.855, 7.676, 17.993], [7.432, 9.078, 16.307], [0.797, 4.137, 18.821], [1.09, 10.404, 16.131], [8.46, 6.285, 14.79], [9.804, 9.807, 14.252], [3.91, 5.185, 15.875], [7.724, 4.508, 14.334], [9.368, 2.491, 16.163], [0.854, 2.787, 16.354], [5.654, 3.793, 11.998], [6.207, 7.38, 11.901], [4.148, 2.568, 20.052], [1.128, 3.609, 14.422], [8.769, 7.304, 17.864], [0.799, 2.48, 19.53], [9.441, 1.143, 19.759], [9.522, 3.468, 14.296], [6.941, 10.318, 13.041], [1.758, 4.504, 12.827], [0.594, 7.616, 16.623], [4.264, 9.131, 18.708]]}, "structure_after_r2SCAN": {"cell_angstrom": [10.5, 10.5, 29.0], "elements": "O Si O Si O O Si Si O Si O Si O O O O Si O O O O Si Si O O O Si O O O O O Si O O O O Si O O O O Si O O Si Si Si O O O Si O O Si O O O O O O Si Si O O O O O Si Si Si Si O Hf O O Hf O O O Hf Hf O O O Hf O Hf O Hf O O Hf O O O O Hf O O O O O Hf Hf O O Hf Hf O O Hf Hf O Hf O O Hf O O O O O O O O Hf O Hf O Hf O O O O O O Hf O O O Hf Hf Hf Sn O O Ga O O O O Sn Sn O Ga O O Sn O O Sn O O O O Sn", "tags": "00111000011111000101011110011001010101110110101111110011011000000000001111222222211212111121222212111111212122222222212111122221112212121111211111111111111111111111111", "positions_angstrom": [[10.264, 2.8, 5.352], [2.263, 7.018, 6.896], [3.43, 2.776, 14.685], [7.371, 0.989, 11.99], [3.729, 7.082, 10.971], [3.798, 2.827, 8.141], [10.419, 5.594, 7.391], [8.931, 3.667, 5.86], [3.517, 6.931, 5.893], [4.643, 3.968, 14.572], [4.247, 0.996, 9.95], [4.062, 2.597, 9.706], [7.367, 4.884, 12.152], [5.205, 9.098, 10.382], [2.628, 7.058, 8.476], [5.298, 7.05, 7.717], [6.586, 6.3, 8.309], [8.995, 1.215, 12.024], [7.691, 7.498, 8.374], [8.73, 6.702, 10.63], [1.378, 5.684, 6.713], [0.944, 10.233, 14.268], [4.91, 8.049, 11.55], [9.156, 2.223, 9.71], [0.551, 0.438, 10.704], [4.754, 1.205, 6.2], [3.985, 2.627, 6.536], [6.82, 0.684, 10.49], [2.05, 9.328, 13.539], [5.816, 10.239, 8.17], [1.142, 0.468, 5.982], [4.656, 4.451, 13.039], [9.658, 3.0, 8.422], [4.509, 8.807, 12.906], [2.437, 2.69, 5.988], [3.97, 10.293, 15.112], [10.167, 6.987, 8.168], [7.272, 6.199, 11.155], [5.381, 3.357, 10.189], [6.798, 2.37, 12.628], [7.506, 3.908, 5.074], [1.447, 8.319, 10.454], [5.539, 0.027, 9.748], [3.308, 9.922, 7.292], [0.393, 3.099, 11.286], [5.055, 7.336, 6.129], [0.554, 9.55, 9.854], [9.054, 7.543, 9.24], [6.462, 5.744, 9.819], [7.993, 2.279, 19.87], [9.52, 9.003, 9.726], [1.691, 4.113, 11.198], [1.452, 8.335, 6.388], [1.031, 9.946, 8.388], [2.361, 7.005, 10.085], [2.803, 3.169, 10.531], [5.306, 8.948, 5.906], [1.638, 5.572, 10.449], [6.19, 3.63, 14.962], [5.923, 6.235, 5.264], [10.247, 4.506, 8.574], [1.723, 9.815, 6.967], [6.281, 4.722, 5.835], [6.855, 5.044, 7.325], [4.933, 3.802, 5.907], [8.547, 2.899, 7.243], [9.44, 5.187, 6.17], [0.447, 2.175, 7.837], [0.943, 2.064, 6.267], [4.836, 10.209, 6.864], [3.529, 9.034, 14.153], [10.083, 1.726, 10.956], [8.535, 3.988, 16.259], [1.05, 8.909, 17.779], [0.978, 6.1, 23.6], [0.973, 8.542, 23.662], [9.727, 2.154, 23.239], [2.724, 6.149, 21.641], [4.473, 6.099, 23.598], [2.725, 0.902, 21.657], [2.724, 7.395, 23.23], [4.569, 3.665, 18.296], [2.812, 10.011, 18.05], [9.724, 8.874, 21.848], [7.957, 7.536, 19.789], [6.227, 2.154, 23.239], [4.462, -0.226, 20.022], [6.261, 1.107, 19.536], [0.92, 7.496, 19.288], [2.728, 6.34, 19.559], [6.221, 6.153, 21.64], [6.221, 4.916, 18.12], [0.977, 4.736, 22.123], [2.725, 3.62, 21.842], [7.976, 8.542, 23.663], [0.975, 3.298, 23.658], [10.042, 4.816, 18.03], [9.724, 7.398, 23.232], [7.988, 10.248, 19.888], [4.416, 7.514, 19.949], [8.053, 4.984, 19.921], [6.062, 7.648, 17.984], [6.121, 10.168, 18.089], [9.664, 6.36, 19.51], [4.475, 9.988, 22.139], [9.305, 2.051, 17.873], [9.728, 6.15, 21.644], [2.663, 6.308, 16.122], [7.976, 9.99, 22.142], [6.226, 3.624, 21.844], [7.976, 0.856, 23.616], [2.725, 2.152, 23.24], [0.975, 9.988, 22.14], [9.729, 3.62, 21.84], [7.978, 4.736, 22.121], [0.978, 0.855, 23.616], [4.473, 8.54, 23.66], [7.834, 8.827, 18.061], [4.476, 0.854, 23.615], [3.442, 7.659, 14.987], [4.403, 4.986, 19.921], [9.772, 9.783, 18.024], [6.243, 2.463, 17.99], [6.226, 8.878, 21.852], [7.978, 3.299, 23.654], [6.226, 0.906, 21.657], [6.224, 7.396, 23.23], [3.377, 2.029, 17.586], [8.136, 9.846, 14.524], [1.303, 1.305, 13.944], [4.475, 4.736, 22.123], [2.724, 8.874, 21.848], [1.108, 5.134, 15.378], [9.726, 0.901, 21.658], [0.985, -0.18, 19.95], [7.973, 6.101, 23.594], [8.23, 1.09, 15.302], [2.778, 1.047, 19.498], [1.015, 5.048, 20.062], [2.616, 4.846, 18.0], [4.474, 3.297, 23.656], [7.893, 3.63, 18.34], [9.81, 5.946, 16.169], [6.23, 6.373, 19.542], [2.785, 1.199, 15.888], [3.099, 7.466, 17.777], [7.726, 8.811, 16.074], [1.066, 3.887, 18.54], [1.248, 10.254, 15.934], [8.673, 6.005, 14.567], [10.004, 9.632, 13.995], [4.116, 4.952, 15.758], [7.902, 4.234, 14.152], [9.607, 2.247, 15.946], [1.086, 2.59, 16.178], [5.816, 3.703, 11.864], [6.307, 7.267, 11.884], [4.434, 2.328, 19.809], [1.328, 3.414, 14.247], [9.012, 7.06, 17.646], [1.081, 2.243, 19.293], [9.716, 0.897, 19.511], [9.733, 3.233, 14.1], [7.036, 10.224, 12.931], [1.92, 4.473, 12.755], [0.824, 7.408, 16.424], [4.536, 8.896, 18.445]]}, "run_times": ["melt and quench of 2 cells with the learned potential PET-MAD, 64 runs (167 atoms): 2,105 to 6,058 s each on 4 vCPUs (AMD EPYC, Intel Xeon).", "r²SCAN relaxation, 128 runs (167 atoms): 113 to 1,350 s each on 16 vCPUs (AMD EPYC, Intel Xeon).", "HSE06 single point, 4 runs (167 atoms): 551 to 1,048 s each on 16 vCPUs (Intel Xeon)."]}